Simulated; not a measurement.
{"formula": "Gd2FeCo2", "space_group": "Immm", "property": "relaxed structure and formation energy", "method": {"name": "r²SCAN", "program": "dft", "known_error": "On magnetic metals in our tests, it missed measured formation enthalpies by 0.08 eV per atom and volumes by 2% on average. Its competing phases and elements may have used any of our builds. Put on one zero, their energies agreed within 0.13 meV per atom in nine of ten, but about one magnetic run in fifty ended in another state."}, "notes": ["A learned potential took the relaxation's first steps, and DFT finished it. No distortion of lower symmetry was looked for, except any that an order of spins or orbitals brings, so the crystal may be unstable against one.", "The hull is built from a list of measured and predicted phases of these elements, in the same method. Most of those were relaxed by a learned potential and then loosely by DFT, which in a few left the potential's cell as it was.", "In our tests the cohesive energies of 22 transition metals missed by 0.4 eV per atom on average, and a compound carries its elements' errors in proportion.", "The states at the Fermi level are averaged over about 0.1 eV.", "Our list of phases has no other structure of this formula, so none was compared.", "r²SCAN puts the magnetic metals Cr, Fe and Co too low in energy beside many of their compounds, so one that has been made can seem unstable, most of all where that element is among its competing phases. In our tests, the formation energies of CoSb, Co₂P, Zr₂Co, HfCo₂, FeGe, FeSi and Cr₃Si lay about 0.1 to 0.2 eV per atom above measured ones, but those of Pt's alloys with Cr or Fe (CrPt₃, FePt, FePt₃ and Fe₃Pt) lay about as far below.", "r²SCAN can give a metal moments that are too large, or that the real one lacks, and can choose the wrong order."], "structure": {"cell": {"a": 3.967, "b": 5.234, "c": 8.88}, "sites": [["Gd", "4i", 0, 0, 0.3016], ["Fe", "2b", 0, 0.5, 0.5], ["Co", "4g", 0, 0.262, 0]], "relaxed_in": "r²SCAN", "before_relaxation": {"source": "a calculated one from the Alexandria database", "space_group": "Immm", "cell": {"a": 3.929, "b": 5.319, "c": 8.621}, "sites": [["Gd", "4i", 0, 0, 0.3023], ["Fe", "2b", 0, 0.5, 0.5], ["Co", "4g", 0, 0.2527, 0]]}}, "values": {"formation_energy_eV_per_atom": -0.058, "energy_above_hull_meV_per_atom": 63, "cohesive_energy_eV_per_atom": 4.49, "band_gap_eV": 0.0, "states_at_fermi_level_per_eV_per_atom": 0.71, "unenhanced_sommerfeld_coefficient_mJ_per_K2_per_mol_of_atoms": 1.67, "density_g_per_cm3": 8.8, "volume_Å3_per_atom": 18.43, "magnetic_order": "ferrimagnetic", "kind_of_order_is_decided_in_this_method": true, "net_moment_μB_per_formula_unit": 10.92, "dimensions_of_bonding": 3, "is_polar": false, "nearest_neighbours_Å": {"Fe–Co": 2.41, "Gd–Co": 2.93}, "neighbours": {"Gd": "6 Co (4 at 2.93 and 2 at 3.01 Å), 4 Fe (2 at 3.15 and 2 at 3.33 Å) and 5 Gd (4 at 3.41 and 1 at 3.52 Å)", "Fe": "4 Co at 2.41 Å and 8 Gd (4 at 3.15 and 4 at 3.33 Å) [icosahedron]", "Co": "2 Fe at 2.41 Å, 2 Co at 2.49 and 2.74 Å and 6 Gd (4 at 2.93 and 2 at 3.01 Å)"}, "shortest_distances_of_other_pairs_Å": {"Fe–Fe": 3.97}, "lowest_mixture_of_other_formulas": [{"formula": "FeCo", "space_group": "Pm-3m", "share_of_atoms": 0.4, "formation_energy_eV_per_atom": -0.219, "structure_is_from": "the Materials Project"}, {"formula": "Gd2Co3", "space_group": "Cmce", "share_of_atoms": 0.333, "formation_energy_eV_per_atom": -0.099, "structure_is_by_analogy": true}, {"formula": "Gd", "share_of_atoms": 0.267}], "energy_above_that_mixture_meV_per_atom": 63}, "notes_on_the_results": {"notes": ["The formation energy is relative to ferromagnetic hcp Gd, ferromagnetic bcc Fe and ferromagnetic fcc Co (lower in r²SCAN than its usual form).", "The relaxed crystal is itself among the listed phases, one from Alexandria."]}, "run_times": {"relaxation_and_ground_state": ["The learned potential PET-OMat, first guess at the structure, which DFT may not use (5 atoms): 7 s on 4 vCPUs (Intel Xeon).", "r²SCAN single point, 27 runs (spin-polarised): from 7 s (5 atoms, 120 k-points) to 60 s (5 atoms, 960 k-points) on 4 vCPUs (Intel Xeon), summing to 9.8 min.", "r²SCAN single point, 8 runs (10 atoms, spin-polarised, light settings): from 13 s (240 k-points) to 31 s (216 k-points) on 16 vCPUs (Intel Xeon), summing to 2.8 min.", "r²SCAN relaxation, 5 runs (spin-polarised): from 17 s (5 atoms, 480 k-points, 8 steps) to 51 s (10 atoms, 240 k-points, 9 steps) on 16 vCPUs (Intel Xeon), summing to 2.4 min.", "r²SCAN single point with band energies (5 atoms, 1,080 k-points, bands at 369 k-points, spin-polarised): 20 s on 16 vCPUs (Intel Xeon).", "Together these used 2.1 vCPU-hours."]}}